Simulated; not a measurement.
{"formula": "ZnInGaO4", "space_group": "Cmcm", "property": "effective masses", "method": {"name": "r²SCAN without spin–orbit coupling or phonons, as the bare bands' conductivity masses, averaged over each edge's carriers at 300 K", "program": "The DFT code and BoltzTraP2 26.3.1"}, "notes": ["A carrier's mass is the harmonic mean over directions.", "The distance to the next band is the least at one k-point, among the states within 0.1 eV of the edge.", "Coordinates of k are in the reciprocal axes of the conventional cell.", "The remaining notes are on the crystal's structure and ground state.", "The gap of an oxide of Zn, Cd, In or tetravalent Sn in r²SCAN is often half the real one."], "caution": "Some of these results are doubtful; see the notes after them.", "structure": {"cell": {"a": 5.797, "b": 8.96, "c": 6.419}, "sites": [["Zn", "4c", 0, 0.3383, 0.25], ["In", "4a", 0, 0, 0], ["Ga", "4c", 0, 0.6536, 0.25], ["O", "8f", 0, 0.2367, 0.5119], ["O", "8g", 0.2389, 0.5086, 0.25]], "relaxed_in": "r²SCAN", "starting_structure": "a calculated one from the Alexandria database"}, "values": {"electron_mass_mₑ": 0.23, "electron_masses_by_direction_mₑ": {"along b": 0.22, "along a": 0.23, "along c": 0.23}, "electron_density_of_states_mass_mₑ": 0.22, "effective_density_of_conduction_states_at_300_K_per_cm3": 2.6e+18, "conduction_bottom_at": "Γ", "distance_to_the_next_conduction_band_eV": 4.08, "hole_mass_mₑ": 2.2, "hole_masses_by_direction_mₑ": {"along a": 0.88, "along c": 5.2, "along b": 25}, "hole_density_of_states_mass_mₑ": 3.9, "effective_density_of_valence_states_at_300_K_per_cm3": 1.9e+20, "valence_top_at": "zone-boundary point k = (0, 1, 0)", "distance_to_the_next_valence_band_eV": 0.07}, "measured": ["Measured on ZnInGaO4 (R-3m): electron mass 0.2 m_e (Seebeck coefficient against carrier density).", "Measured on InGaZnO4 (amorphous): electron mass 0.34 m_e."], "ground_state": {"method": "r²SCAN", "program": "dft", "energy_above_hull_meV_per_atom": 62, "magnetic_order": "none"}, "notes_on_the_results": {"notes": ["The gap of these bands, 1.59 eV, is well under HSE06's with spin–orbit coupling, 2.74, so a light band's mass is probably too light.", "The remaining notes are on the crystal's structure and ground state.", "Another structure of this formula, one from the Materials Project in space group R3m, lies 40 meV per atom below the crystal."], "on_the_method": {"known_error": "These bands' gap is far from HSE06's, which our tests don't cover, and a light band's mass can then be off by a factor of two or more."}}, "run_times": {"this_property": ["r²SCAN single point with band energies, 2 runs (14 atoms, 60 k-points): 10 s (bands at 69 k-points) and 10 s (bands at 79 k-points) on 4 vCPUs (AMD EPYC).", "r²SCAN single point with band energies, 4 runs (14 atoms, 60 k-points): from 8 s to 14 s (both of those: bands at 320 k-points) on 16 vCPUs (AMD EPYC), summing to 42 s.", "BoltzTraP2, band interpolation and Boltzmann transport (14 atoms, 3 bands, 594 irreducible k-points): 25 s on 4 vCPUs (AMD EPYC).", "Together these used 14 vCPU-minutes."]}}